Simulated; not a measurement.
{"formula": "LaNiGa", "space_group": "Pnma", "property": "orbital make-up of the electronic states", "method": {"name": "r²SCAN, with Löwdin's projections of the states", "program": "our DFT code", "known_error": "In our tests on 61 crystals, our DFT code and VASP agreed within 0.05 eV on a centre and 1 point on a share nine times in ten, but another choice of orbitals often changes a share by 10 to 60% of itself, and typically moves a centre by 0.1 eV, or by 0.3 for an early metal's d and 0.7 for a metal's p."}, "notes": ["Our DFT code projects the states on free atoms' orbitals, made orthogonal by Löwdin's method, and our own script averages over energy, so counts and shares are approximate.", "A shell's centre is the mean energy of the middle 80% of its filled states, over all its element's atoms, and its marks are the means around their 10% and 90% points. Its count includes its share of the bonds, so a formally empty shell has one too.", "Energies are from the Fermi level, and states are counted down to −12 eV, or −17 for La 5d, Ga 4s and Ga 4p. A shell may have gaps between its marks, so its centre is a mean and needn't be a level. Weight in a distant band can pull a mark far out, and the centre too.", "Densities of states are of both spins, and are converged to about 5%, except beside narrow peaks and in dips. Those at the Fermi level are averaged over about 0.1 eV, so beside a steep edge they take in its tail.", "The rest of the states lies in shells that aren't named, such as most elements' outer s, or in no orbital, as between the atoms. Most metals' empty p shells aren't projected on, so their neighbours' counts and shares take in part of that weight.", "The d shell of La is wide enough to take in part of the neighbours' states, so its weight in the filled states and at the Fermi level can be too high.", "The f shell of La is empty in the free atom, so its count is mixed in from other states, and its weight in the filled states and at the Fermi level depends much on the projection."], "caution": "The crystal's structure or ground state is in some doubt; see the notes after the results.", "values": {"filled_shells": {"La 5d": {"electrons_per_atom": 2.4, "centre_eV": -2.3, "lower_mark_eV": -6.2, "upper_mark_eV": -0.3}, "La 4f": {"electrons_per_atom": 0.2, "centre_eV": -1.47, "lower_mark_eV": -3.6, "upper_mark_eV": -0.2}, "Ni 3d": {"electrons_per_atom": 8.8, "centre_eV": -1.82, "lower_mark_eV": -2.6, "upper_mark_eV": -1.0}, "Ga 4s": {"electrons_per_atom": 1.2, "centre_eV": -6.43, "lower_mark_eV": -7.3, "upper_mark_eV": -3.3}, "Ga 4p": {"electrons_per_atom": 2.2, "centre_eV": -2.21, "lower_mark_eV": -4.5, "upper_mark_eV": -0.4}}, "states_at_the_fermi_level_per_eV_per_atom": 0.62, "mean_states_per_eV_per_atom_in_ranges_from_the_fermi_level": {"−1.5 to 0 eV": 0.89, "−0.3 to 0 eV": 0.74, "0 to 0.3 eV": 0.62, "0 to 1.5 eV": 0.51}, "shares_at_the_fermi_level_percent": {"La 5d": 33, "Ga 4p": 27, "Ni 3d": 27, "La 4f": 4, "Ga 4s": 1, "the rest": 7}, "states_at_the_fermi_level_per_eV_per_atom_of_its_element": {"La 5d": 0.62, "La 4f": 0.08, "Ni 3d": 0.5, "Ga 4s": 0.023, "Ga 4p": 0.5}}, "structure": {"cell": {"a": 7.529, "b": 4.624, "c": 6.749}, "sites": [["La", "4c", 0.0352, 0.25, 0.1768], ["Ni", "4c", 0.3502, 0.25, 0.9192], ["Ga", "4c", 0.1778, 0.25, 0.6096]], "relaxed_in": "r²SCAN", "starting_structure": "a guess, made by putting other elements into a known structure and scaling its cell"}, "ground_state": {"method": "r²SCAN", "program": "our DFT code", "energy_above_hull_meV_per_atom": 41, "magnetic_order": "none"}, "notes_on_the_results": {"notes": ["Within 1.5 eV of the Fermi level the density of states, per eV and atom and averaged over about 0.1 eV, is highest (2.38) at the lower end of that range. Within 1.5 eV of the Fermi level it is lowest (0.25) at +1.25 eV.", "The remaining notes are on the crystal's structure and ground state.", "The crystal's relaxation moved far from the starting structure.", "The crystal lies 41 meV per atom above another structure of this formula, one from the Materials Project in space group P2_1/c."]}, "run_times": {"this_property": ["Our DFT code, r²SCAN single point with density of states (12 atoms, 240 k-points, 1,260-point k-mesh for the density of states): 91 s on 16 vCPUs (Intel Xeon)."]}}